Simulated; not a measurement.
{"material": "amorphous SiO₂/largely crystalline HfO₂ with an oxide layer of 50% Al and 50% Dy", "family": "dipole layers between amorphous silica and largely crystalline hafnia", "design": {"dopant": "Al", "codopant": "Dy", "share": 50}, "added_cations_1e14_per_cm2": {"Al": 3.63, "Dy": 3.63}, "method": "Learned potentials made this structure. NEP89 quenched the two films, and PET-MAD relaxed them, and then, with every mass set to 25 u, melted the middle of the stack at 5000 K, held it at 3200 K for 4.5 ps, cooled it to 1400 K in 9 ps and then to 100 K, and relaxed it. r²SCAN in our DFT code at 500 eV (PAW, Γ point, dipole correction) then relaxed it for up to 12 steps, towards 0.12 eV/Å. Atoms tagged 0 stayed where the potentials put them, and those tagged 2 moved as one body. The undoped stacks' and crystalline oxides' values were calculated beforehand in our DFT code, with the same PAW files. A threshold shift is the vacuum step of a blank, which is the same stack with a layer of HfO₂, less this stack's. The learned potential is poor for open 4f shells, so it melted Y in place of Dy, and only the DFT relaxation tells the two apart. There Dy is trivalent, with its 4f electrons held in the core, so their levels are left out of the gap.", "check_against_measurements": "This method missed its check: for six elements, differences between mean shifts were 0.32 V off, where 0.25 was allowed and predicting no change gives 0.44. That supports a large change's direction, and not its size. The other quantities are unchecked. Measured with Al alone, in other stacks: +40 mV for each 10¹⁴/cm² (Suarez-Segovia et al., IEEE Electron Device Letters), and +0.12 V for 0.56 nm of its oxide (Zheng et al., IEEE Transactions on Electron Devices, 2022). Measured with Dy alone, in other stacks: about −0.25 V from a 1 nm cap, of which an unknown share reached the interface (Van Elshocht et al., Journal of Vacuum Science and Technology B 27, 209, 2009).", "limits": "There is no silicon channel, gate metal or fixed charge, and the layer was put at the interface by hand. The potentials have no explicit long-range electrostatics. PET-MAD's energies favour large dipoles more than r²SCAN's do, so it probably exaggerates differences between layers. The slab's free faces can set its gap. The melt's height is fixed by an assumed volume for each oxide, which the added thickness mostly repeats.", "note": "This is one small glass. Its step scatters from glass to glass by 0.6 to 1.2 V, depending on the layer, so only the mean of many is a prediction. A state's shares are as our DFT code divides it among the atoms, and another division would give other shares.", "caution": "Some of these results are doubtful; see the notes after them.", "zero_of_the_shifts": "The blank only adds HfO₂ to HfO₂, which should shift nothing, yet its vacuum step lies 0.26 ± 0.05 V from that of the stack with no layer, for an unknown cause. So the zero of these shifts is unsure by about that much, and those from the blank were mostly more negative than the measured ones. This layer's mean shift is negative from the blank and positive from the stack with no layer, so the calculation doesn't show which way it moves a threshold.", "threshold_shift_of_all_cells_V": {"mean": -0.203, "standard_error": 0.077, "cells": 127, "mean_from_the_stack_with_no_layer": 0.067}, "r2SCAN": {"vacuum_step_hafnia_less_silica_eV": -1.649, "slab_gap_eV": 4.045, "highest_filled_state_shares": {"Si": 0.03, "O": 0.94, "Hf": 0.01, "Dy": 0.01, "Al": 0.01}, "lowest_empty_state_shares": {"Si": 0.0, "O": 0.44, "Hf": 0.55, "Dy": 0.0, "Al": 0.01}, "threshold_shift_V": 0.382, "largest_force_left_eV_per_angstrom": 0.858, "dopants": {"Al": {"effective_coordination_number": 4.25, "oxygen_bond_angstrom": 1.807, "share_of_its_oxygens_on_Si": 0.25, "share_of_its_oxygens_on_Hf": 0.75}, "Dy": {"effective_coordination_number": 4.57, "oxygen_bond_angstrom": 2.252, "share_of_its_oxygens_on_Si": 0.61, "share_of_its_oxygens_on_Hf": 0.5}}, "Si_O_Si_bridges": 39, "oxygens_on_one_Si": 18, "O_O_bonds": 0}, "structure_from_the_learned_potentials": {"cell_angstrom": [10.5, 10.5, 29.0], "elements": "Si O Si O O O O O O Si O O Si O O O Si O O O Si O O O Si O O O O O Si O Si Si Si Si Si Si O O O O O Si Si O O O Si O O Si O Si Si O O Si O Si O O O O Si O O O O O Si O O O O Hf O O O O Hf O O Hf O Hf Hf O O O O O Hf O Hf O Hf O Hf Hf Hf O Hf O Hf O Hf O Hf O O Hf O O Hf O Hf O O O O O O Hf Hf Hf Hf O O O O Hf O O O O O O O O O Hf O O O O O O O O Dy O O Dy Al Al Dy Dy O Al O O Al O", "tags": "11010110011110111000000011111010111100011100100100101001100110111001000112222112122212121111211211121212221122211211221112111221122222221111221211111111111111111111", "positions_angstrom": [[8.191, 4.056, 14.143], [5.991, 8.925, 13.333], [9.562, 9.841, 6.663], [0.202, 6.773, 12.163], [8.583, 8.67, 6.054], [9.447, 3.738, 10.988], [0.49, 1.505, 17.767], [3.155, 3.699, 8.218], [9.185, 4.072, 5.958], [4.68, 6.724, 10.686], [1.2, 8.0, 9.892], [10.154, 0.588, 15.15], [7.52, 7.755, 9.912], [2.905, 9.26, 7.95], [2.553, 10.133, 10.414], [5.836, 3.048, 10.428], [2.598, 8.782, 9.5], [1.441, 1.63, 7.653], [7.373, 2.01, 6.137], [2.531, 6.176, 7.668], [7.741, 3.559, 6.589], [5.068, 5.57, 7.947], [2.299, 7.861, 5.727], [6.284, 1.317, 8.409], [10.068, 9.401, 15.289], [1.323, 2.964, 9.968], [9.07, 7.256, 10.123], [3.946, 8.007, 9.972], [3.322, 1.496, 17.161], [8.574, 0.166, 7.679], [6.458, 9.816, 12.004], [7.752, 3.458, 8.244], [3.583, 10.36, 11.649], [6.935, 2.489, 9.383], [8.847, 2.368, 11.663], [3.562, 0.927, 15.582], [7.122, 0.737, 7.152], [2.515, 6.272, 6.05], [0.587, 4.054, 7.673], [0.565, 8.778, 16.406], [10.02, 1.473, 12.272], [3.781, 5.49, 10.089], [2.121, 0.061, 5.749], [1.067, 1.28, 6.084], [0.37, 5.524, 13.183], [4.037, 5.784, 5.573], [10.129, 0.573, 5.75], [0.592, 5.485, 9.997], [3.575, 5.255, 8.502], [0.416, 9.106, 7.174], [7.874, 3.019, 12.894], [7.108, 8.424, 6.753], [1.427, 5.588, 14.384], [5.492, 5.781, 6.387], [1.964, 9.177, 6.624], [6.287, 6.761, 10.332], [5.143, 10.364, 11.194], [1.657, 3.068, 8.39], [7.347, 8.009, 8.313], [0.497, 4.074, 10.792], [7.378, 9.041, 10.929], [6.373, 9.893, 6.594], [3.285, 1.324, 12.237], [4.512, 6.734, 12.273], [0.12, 6.946, 10.527], [0.985, 2.749, 5.375], [1.237, 5.369, 5.502], [8.02, 1.763, 10.402], [6.233, 7.219, 6.121], [6.572, 4.59, 6.061], [0.334, 4.105, 6.072], [9.442, 5.013, 13.781], [6.846, 9.538, 19.191], [2.375, 8.302, 21.804], [0.612, 3.369, 23.619], [4.124, 7.189, 22.091], [5.869, 5.782, 21.605], [9.162, 6.992, 17.917], [4.016, 9.89, 19.032], [7.628, 0.562, 23.556], [5.921, 6.097, 19.454], [4.12, 3.373, 23.618], [0.618, 0.56, 23.562], [4.117, 1.938, 22.093], [5.898, 2.016, 18.021], [0.624, 7.186, 22.098], [9.224, 5.587, 19.363], [7.615, 3.372, 23.615], [7.293, 4.68, 18.988], [6.018, 7.126, 17.77], [1.5, 9.636, 19.28], [0.605, 1.722, 20.08], [9.366, 4.522, 23.192], [0.065, 9.075, 13.813], [4.24, 3.254, 17.859], [2.362, 0.526, 21.608], [9.405, 0.942, 19.221], [6.093, 9.428, 16.603], [7.506, 3.18, 17.561], [2.366, 4.521, 23.193], [2.276, 1.06, 19.087], [5.867, 3.053, 21.798], [7.588, 8.524, 17.707], [4.116, 5.813, 23.559], [0.614, 1.935, 22.09], [4.13, 8.621, 23.619], [5.063, 5.111, 15.072], [0.616, 6.986, 20.026], [5.869, 4.523, 23.187], [7.623, 8.622, 23.617], [5.874, 8.306, 21.796], [0.355, 8.196, 18.253], [2.271, 3.383, 18.696], [9.367, 5.782, 21.612], [2.357, 5.647, 19.422], [4.048, 1.871, 19.878], [9.377, 9.774, 23.188], [9.377, 8.303, 21.804], [4.279, 4.865, 19.107], [8.524, 9.112, 15.795], [2.461, 7.436, 18.237], [0.628, 8.618, 23.625], [4.089, 3.929, 13.813], [5.771, 0.594, 19.496], [2.188, 3.792, 14.834], [7.619, 1.938, 22.086], [5.876, 9.771, 23.188], [7.683, 6.964, 20.016], [4.036, 7.224, 20.053], [5.871, 0.529, 21.605], [7.615, 5.814, 23.564], [7.623, 7.189, 22.092], [4.12, 0.562, 23.561], [2.365, 3.05, 21.807], [9.372, 0.528, 21.601], [2.36, 5.777, 21.609], [5.834, 4.166, 16.726], [1.069, 4.256, 12.331], [9.396, 3.582, 18.481], [6.97, 0.64, 12.776], [0.618, 5.81, 23.569], [2.375, 9.771, 23.193], [7.626, 1.67, 19.927], [9.366, 3.056, 21.799], [5.034, 1.319, 14.978], [0.668, 5.213, 18.434], [2.352, 1.699, 14.729], [6.846, 4.938, 14.278], [4.465, 7.082, 14.979], [9.376, 9.534, 18.623], [5.257, 2.386, 12.403], [3.356, 4.38, 16.295], [3.334, 9.845, 15.624], [1.064, 0.39, 13.248], [2.945, 8.624, 19.639], [4.424, 8.021, 13.428], [4.234, 8.356, 16.833], [6.866, 0.001, 14.949], [8.508, 1.386, 17.303], [9.954, 1.891, 16.268], [0.584, 3.342, 16.099], [3.268, 9.242, 12.799], [0.65, 3.473, 17.92], [8.409, 3.19, 15.555]]}, "structure_after_r2SCAN": {"cell_angstrom": [10.5, 10.5, 29.0], "elements": "Si O Si O O O O O O Si O O Si O O O Si O O O Si O O O Si O O O O O Si O Si Si Si Si Si Si O O O O O Si Si O O O Si O O Si O Si Si O O Si O Si O O O O Si O O O O O Si O O O O Hf O O O O Hf O O Hf O Hf Hf O O O O O Hf O Hf O Hf O Hf Hf Hf O Hf O Hf O Hf O Hf O O Hf O O Hf O Hf O O O O O O Hf Hf Hf Hf O O O O Hf O O O O O O O O O Hf O O O O O O O O Dy O O Dy Al Al Dy Dy O Al O O Al O", "tags": "11010110011110111000000011111010111100011100100100101001100110111001000112222112122212121111211211121212221122211211221112111221122222221111221211111111111111111111", "positions_angstrom": [[8.114, 4.349, 13.782], [5.967, 9.104, 13.199], [9.562, 9.841, 6.663], [0.188, 7.059, 12.034], [8.583, 8.67, 6.054], [9.436, 3.99, 10.701], [0.484, 1.944, 17.232], [3.155, 3.699, 8.218], [9.185, 4.072, 5.958], [4.604, 6.824, 10.697], [1.079, 8.274, 9.835], [9.976, 0.992, 14.619], [7.495, 7.86, 9.924], [2.905, 9.26, 7.95], [2.568, 10.369, 10.275], [5.877, 3.24, 10.278], [2.532, 8.923, 9.496], [1.441, 1.63, 7.653], [7.373, 2.01, 6.137], [2.531, 6.176, 7.668], [7.741, 3.559, 6.589], [5.068, 5.57, 7.947], [2.299, 7.861, 5.727], [6.284, 1.317, 8.409], [9.851, 9.825, 14.735], [1.356, 3.112, 9.981], [9.015, 7.258, 10.054], [3.781, 8.059, 10.028], [3.279, 1.912, 16.694], [8.574, 0.166, 7.679], [6.492, 9.977, 11.921], [7.752, 3.458, 8.244], [3.726, 10.58, 11.41], [6.929, 2.521, 9.322], [8.967, 2.575, 11.398], [3.575, 1.364, 15.14], [7.122, 0.737, 7.152], [2.515, 6.272, 6.05], [0.587, 4.054, 7.673], [0.554, 9.269, 15.675], [10.262, 1.789, 11.882], [3.774, 5.543, 10.091], [2.121, 0.061, 5.749], [1.067, 1.28, 6.084], [0.274, 5.876, 13.085], [4.037, 5.784, 5.573], [10.129, 0.573, 5.75], [0.71, 5.706, 9.937], [3.575, 5.255, 8.502], [0.416, 9.106, 7.174], [8.063, 3.163, 12.664], [7.108, 8.424, 6.753], [1.412, 5.986, 14.191], [5.492, 5.781, 6.387], [1.964, 9.177, 6.624], [6.206, 6.942, 10.37], [5.226, 10.263, 10.903], [1.657, 3.068, 8.39], [7.347, 8.009, 8.313], [0.507, 4.288, 10.681], [7.507, 9.163, 10.926], [6.373, 9.893, 6.594], [3.575, 1.577, 11.93], [4.422, 6.897, 12.299], [0.082, 7.137, 10.416], [0.985, 2.749, 5.375], [1.237, 5.369, 5.502], [8.06, 1.834, 10.298], [6.233, 7.219, 6.121], [6.572, 4.59, 6.061], [0.334, 4.105, 6.072], [9.308, 5.418, 13.585], [7.445, 10.35, 18.988], [2.433, 8.908, 21.141], [0.67, 3.975, 22.956], [4.182, 7.795, 21.428], [5.927, 6.388, 20.942], [9.275, 7.494, 17.295], [4.171, 10.311, 18.593], [7.686, 1.168, 22.893], [5.968, 6.556, 18.82], [4.178, 3.979, 22.954], [0.676, 1.166, 22.899], [4.175, 2.544, 21.43], [5.9, 2.43, 17.313], [0.682, 7.792, 21.434], [9.347, 6.132, 18.738], [7.673, 3.978, 22.952], [7.417, 5.223, 18.552], [6.156, 7.716, 17.254], [1.612, 10.15, 18.602], [0.594, 2.272, 19.47], [9.424, 5.128, 22.529], [-0.322, 9.461, 13.218], [4.258, 3.709, 17.319], [2.42, 1.132, 20.944], [9.38, 1.341, 18.702], [6.162, 10.313, 16.742], [7.535, 3.647, 17.223], [2.423, 5.127, 22.529], [2.268, 1.596, 18.55], [5.925, 3.659, 21.134], [7.756, 9.047, 17.489], [4.174, 6.419, 22.896], [0.671, 2.541, 21.427], [4.188, 9.227, 22.956], [4.955, 5.509, 14.589], [0.702, 7.525, 19.386], [5.926, 5.129, 22.523], [7.681, 9.228, 22.954], [5.932, 8.912, 21.133], [0.517, 8.639, 17.504], [2.269, 3.9, 18.139], [9.424, 6.388, 20.948], [2.422, 6.159, 18.786], [4.137, 2.411, 19.232], [9.434, 10.38, 22.525], [9.435, 8.909, 21.141], [4.316, 5.358, 18.542], [8.385, 9.552, 15.433], [2.556, 7.958, 17.613], [0.686, 9.224, 22.962], [3.969, 4.298, 13.302], [5.848, 1.0, 18.744], [2.15, 4.093, 14.217], [7.677, 2.544, 21.423], [5.934, 10.377, 22.524], [7.739, 7.62, 19.323], [4.095, 7.736, 19.406], [5.929, 1.135, 20.942], [7.672, 6.42, 22.901], [7.681, 7.795, 21.428], [4.178, 1.168, 22.898], [2.423, 3.656, 21.144], [9.43, 1.134, 20.938], [2.418, 6.383, 20.946], [5.869, 4.765, 16.337], [0.937, 4.487, 12.291], [9.486, 4.159, 17.867], [6.849, 0.882, 12.67], [0.676, 6.416, 22.906], [2.433, 10.377, 22.53], [7.667, 2.454, 19.221], [9.424, 3.662, 21.136], [5.058, 1.955, 14.717], [0.752, 5.772, 17.753], [2.318, 1.976, 14.245], [6.648, 4.996, 13.671], [4.444, 7.45, 14.823], [9.621, 9.969, 18.011], [5.316, 2.812, 12.273], [3.363, 4.67, 15.732], [3.57, 10.27, 15.149], [1.139, 0.501, 12.79], [2.97, 9.136, 19.09], [4.374, 8.36, 13.282], [4.4, 8.883, 16.501], [6.976, 0.768, 14.915], [8.494, 1.771, 16.801], [9.958, 2.271, 15.784], [0.537, 3.705, 15.506], [3.23, 9.536, 12.582], [0.689, 3.99, 17.286], [8.289, 3.547, 15.209]]}, "notes_on_the_results": {"known_limit": "Where our DFT code holds a lanthanide's 4f shell in the core, it uses pslibrary's PAW files with an added f projector. That projector was set by agreement with VASP, so a repeat in VASP isn't wholly independent. "}, "run_times": ["melt and quench of 2 cells with the learned potential PET-MAD, 64 runs (164 atoms): 2,225 to 6,183 s each on 4 vCPUs (AMD EPYC, Intel Xeon).", "r²SCAN relaxation in our DFT code, 128 runs (164 atoms): 113 to 864 s each on 16 vCPUs (AMD EPYC, Intel Xeon).", "HSE06 single point in our DFT code, 4 runs (164 atoms): 510 to 821 s each on 16 vCPUs (AMD EPYC, Intel Xeon)."]}